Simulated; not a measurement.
{"formula": "K3Hg2SbO6", "space_group": "C2/m", "property": "electric field gradients and quadrupole couplings", "method": {"name": "r²SCAN", "program": "dft", "known_error": "These runs use's own PAW data, which differ from the ground state's."}, "notes": ["The gradients are for atoms at rest. Vzz is the tensor's principal value of largest size. A coupling is the size of eQVzz/h, for the isotope's tabulated quadrupole moment Q (Stone, IAEA, INDC(NDS)-0833, 2021). A site's number counts its element's sites in the structure's order.", "Spin–orbit coupling is left out, which can move the gradients at and beside Hg and Sb. In our tests it moved some heavy elements' by next to nothing, and Bi's in Bi₂Se₃ by over half.", "We haven't compared a gradient at Hg with measurement, so the known error doesn't cover it.", "The remaining notes are on the crystal's structure and ground state.", "The gap in r²SCAN is typically 20 to 30% too narrow, by our tests."], "caution": "Some of these results are doubtful; see the notes after them.", "values": {"sites": {"K1": {"Vzz_1e21_V_per_m2": -4.19, "asymmetry": 0.88, "isotope": "39K", "quadrupole_coupling_size_MHz": 6.11, "highest_NQR_line_MHz": 3.43}, "K2": {"Vzz_1e21_V_per_m2": -3.54, "asymmetry": 0.92, "isotope": "39K", "quadrupole_coupling_size_MHz": 5.16, "highest_NQR_line_MHz": 2.92}, "Hg": {"Vzz_1e21_V_per_m2": -52.7, "asymmetry": 0.19, "Vzz_axis": "towards a neighbouring O", "isotope": "201Hg", "quadrupole_coupling_size_MHz": 493, "highest_NQR_line_MHz": 248}, "Sb": {"Vzz_1e21_V_per_m2": -21.8, "asymmetry": 0.03, "isotope": "121Sb", "quadrupole_coupling_size_MHz": 287, "highest_NQR_line_MHz": 86.0}, "O1": {"Vzz_1e21_V_per_m2": 10.1, "asymmetry": 0.0, "isotope": "17O", "quadrupole_coupling_size_MHz": 6.27, "highest_NQR_line_MHz": 1.88}, "O2": {"Vzz_1e21_V_per_m2": 9.33, "asymmetry": 0.97, "isotope": "17O", "quadrupole_coupling_size_MHz": 5.77, "highest_NQR_line_MHz": 1.54}}}, "structure": {"cell": {"a": 5.783, "b": 11.065, "c": 6.105, "beta": 102.52}, "sites": [["K", "2a", 0, 0, 0], ["K", "4g", 0, 0.3218, 0], ["Hg", "4h", 0, 0.1497, 0.5], ["Sb", "2d", 0, 0.5, 0.5], ["O", "4i", 0.3252, 0, 0.7378], ["O", "8j", 0.2248, 0.3665, 0.6691]], "relaxed_in": "r²SCAN", "starting_structure": "a guess, made by putting other elements into a known structure and scaling its cell"}, "ground_state": {"method": "r²SCAN", "program": "dft", "energy_above_hull_meV_per_atom": 11, "magnetic_order": "none"}, "notes_on_the_results": {"notes": ["Where the asymmetry is near 1, Vzz's sign and axis say little."]}, "run_times": {"this_property": ["r²SCAN single point with electric field gradients (12 atoms, 200 k-points): 73 s on 4 vCPUs (Intel Xeon)."]}}